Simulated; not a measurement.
{"formula": "Rb2PbCr2O8", "space_group": "R-3m", "property": "spin–orbit splittings at the band edges", "method": {"name": "r²SCAN with spin–orbit coupling", "program": "dft", "known_error": "In our tests on 11 semiconductors with no atom heavier than tellurium, r²SCAN's split-off energies were typically 5% under the measured ones (in Carrier and Wei, arXiv:cond-mat/0403409), while its gaps are usually too narrow, and its spin splittings have had only one test against measurement (Sakano et al., arXiv:1205.3005)."}, "notes": ["The bands, and so the gap, were made self-consistent with spin–orbit coupling, with no atom moved.", "The crystal has an inversion, which with time reversal keeps every level twofold, so no band's spins are split.", "Coordinates of k are in the reciprocal axes of the conventional cell.", "The remaining notes are on the crystal's structure and ground state.", "In a chromate or an alkali metal's vanadate, the gap in r²SCAN can be too wide, as four were by 15 to 23% in our tests.", "With spin–orbit coupling a gap in r²SCAN is usually too narrow, so it needn't be nearer the real one than the gap without."], "structure": {"cell": {"a": 5.766, "c": 21.778}, "sites": [["Rb", "6c", 0, 0, 0.1979], ["Pb", "3a", 0, 0, 0], ["Cr", "6c", 0, 0, 0.3969], ["O", "6c", 0, 0, 0.3228], ["O", "18h", 0.1566, 0.8434, 0.5786]], "relaxed_in": "r²SCAN", "starting_structure": "a calculated one from the Materials Cloud three-dimensional crystals database, as copied in the data set Massive Atomic Diversity"}, "values": {"r²SCAN_gap_without_the_coupling_eV": 2.66, "r²SCAN_gap_with_the_coupling_eV": 2.48, "valence_top_at": "near k = (0.31, 0.39, 0.5)", "conduction_bottom_at": "zone-boundary point k = (0, 0, 1.5)", "valence_spin_splitting_meV": 0, "valence_spin_splitting_coefficient_α_eV_Å": 0, "conduction_spin_splitting_meV": 0, "conduction_spin_splitting_coefficient_α_eV_Å": 0}, "ground_state": {"method": "r²SCAN", "program": "dft", "energy_above_hull_meV_per_atom": 0, "magnetic_order": "none"}, "notes_on_the_results": {"notes": ["Without the coupling, neither edge is a threefold level that lies clear of the other bands, so no split-off energy is given."]}, "run_times": {"this_property": ["r²SCAN+SOC single point with band energies (13 atoms, 50 k-points, with a search for the band edges over many further k-points): 8 s on 16 vCPUs (AMD EPYC)."]}}